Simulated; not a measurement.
{"material": "amorphous SiO₂/largely crystalline HfO₂ with an oxide layer of 75% Ag and 25% Mo", "family": "dipole layers between amorphous silica and largely crystalline hafnia", "design": {"dopant": "Mo", "codopant": "Ag", "share": 75}, "added_cations_1e14_per_cm2": {"Ag": 5.44, "Mo": 1.81}, "method": "Learned potentials made this structure. NEP89 quenched the two films, and PET-MAD relaxed them, and then, with every mass set to 25 u, melted the middle of the stack at 5000 K, held it at 3200 K for 4.5 ps, cooled it to 1400 K in 9 ps and then to 100 K, and relaxed it. r²SCAN at 500 eV (PAW, Γ point, dipole correction) then relaxed it for up to 12 steps, towards 0.12 eV/Å. Atoms tagged 0 stayed where the potentials put them, and those tagged 2 moved as one body. The undoped stacks' and crystalline oxides' values were calculated beforehand in the DFT code, with the same PAW files. A threshold shift is the vacuum step of a blank, which is the same stack with a layer of HfO₂, less this stack's.", "check_against_measurements": "This method missed its check: for six elements, differences between mean shifts were 0.32 V off, where 0.25 was allowed and predicting no change gives 0.44. That supports a large change's direction, and not its size. The other quantities are unchecked. No measured shift was compared for Ag. No measured shift was compared for Mo.", "limits": "There is no silicon channel, gate metal or fixed charge, and the layer was put at the interface by hand. The potentials have no explicit long-range electrostatics. PET-MAD's energies favour large dipoles more than r²SCAN's do, so it probably exaggerates differences between layers. The slab's free faces can set its gap. The melt's height is fixed by an assumed volume for each oxide, which the added thickness mostly repeats.", "note": "This is one small glass. Its step scatters from glass to glass by 0.6 to 1.2 V, depending on the layer, so only the mean of many is a prediction. A state's shares are as the DFT code divides it among the atoms, and another division would give other shares.", "zero_of_the_shifts": "The blank only adds HfO₂ to HfO₂, which should shift nothing, yet its vacuum step lies 0.26 ± 0.05 V from that of the stack with no layer, for an unknown cause. So the zero of these shifts is unsure by about that much, and those from the blank were mostly more negative than the measured ones.", "threshold_shift_of_all_cells_V": {"mean": -0.892, "standard_error": 0.084, "cells": 124, "mean_from_the_stack_with_no_layer": -0.617}, "r2SCAN": {"vacuum_step_hafnia_less_silica_eV": -1.69, "slab_gap_eV": 1.696, "highest_filled_state_shares": {"Si": 0.02, "O": 0.49, "Hf": 0.0, "Ag": 0.46, "Mo": 0.02}, "lowest_empty_state_shares": {"Si": 0.0, "O": 0.36, "Hf": 0.03, "Ag": 0.1, "Mo": 0.51}, "threshold_shift_V": -0.163, "largest_force_left_eV_per_angstrom": 0.097, "dopants": {"Ag": {"effective_coordination_number": 2.62, "oxygen_bond_angstrom": 2.252, "share_of_its_oxygens_on_Si": 0.25, "share_of_its_oxygens_on_Hf": 0.58}, "Mo": {"effective_coordination_number": 3.87, "oxygen_bond_angstrom": 1.787, "share_of_its_oxygens_on_Si": 0.0, "share_of_its_oxygens_on_Hf": 0.62}}, "Si_O_Si_bridges": 47, "oxygens_on_one_Si": 2, "O_O_bonds": 0}, "structure_from_the_learned_potentials": {"cell_angstrom": [10.5, 10.5, 29.0], "elements": "Si Si Si O O O O O Si O O O O O O O O O Si O Si O O O Si O O O O O Si O Si O O Si Si O Si Si Si O O O Si O O O Si O O Si O Si Si O O O O O O O O Si O O O Si Si O Si Si Hf O O Hf Hf O Hf O O O O O O Hf O Hf O Hf Hf O O Hf Hf O O O O Hf O O Hf O O O O Hf Hf Hf O Hf O O O O O Hf O O O O O Hf O Hf Hf O Hf O O O Hf O Hf O O O O O Hf O O O Ag Mo O Ag Ag O O O Mo O O Ag Ag O O Ag O", "tags": "10100011001001011011010010101011010110001111011001101101000110010101100012212221222112122222121212221112112111221111212111212122111122222121112111111111111111111", "positions_angstrom": [[4.946, 7.969, 11.253], [5.356, 6.507, 5.79], [5.504, 1.643, 9.128], [4.18, 5.397, 5.629], [1.628, 4.806, 5.557], [1.114, 8.47, 7.724], [4.642, 2.478, 10.214], [4.721, 3.861, 12.407], [8.049, 5.33, 6.002], [6.78, 2.412, 8.454], [0.132, 1.267, 12.393], [6.089, 2.103, 5.938], [2.906, 4.525, 7.853], [2.861, 1.984, 12.218], [0.042, 10.028, 5.925], [8.382, 2.671, 12.574], [5.137, 6.556, 12.07], [6.75, 5.894, 5.196], [2.871, 5.608, 9.058], [5.784, 9.16, 11.975], [1.043, 8.726, 6.132], [5.498, 7.902, 9.727], [2.514, 9.02, 5.572], [9.442, 9.755, 8.258], [0.384, 1.841, 9.409], [4.476, 9.098, 7.476], [3.335, 8.146, 11.122], [7.927, 3.803, 6.51], [2.076, 9.991, 12.272], [8.487, 1.21, 6.707], [0.337, 4.744, 10.199], [1.531, 1.008, 10.187], [0.017, 8.71, 8.882], [0.39, 4.897, 11.801], [3.513, 2.834, 5.916], [1.634, 0.972, 11.813], [9.088, 1.5, 11.778], [0.571, 7.324, 5.471], [4.574, 1.642, 6.289], [4.758, 7.742, 8.31], [4.409, 2.367, 11.821], [9.443, 1.676, 10.159], [6.068, 0.351, 9.947], [5.461, 1.24, 12.355], [0.358, 5.767, 5.91], [0.873, 3.364, 9.604], [0.846, 8.949, 10.24], [5.62, 6.753, 7.372], [9.351, 6.058, 8.436], [1.42, 5.858, 9.728], [9.322, 4.972, 9.635], [4.083, 9.208, 5.895], [3.818, 5.16, 10.298], [1.206, 5.91, 12.824], [9.804, 0.37, 7.129], [9.569, 7.448, 9.193], [4.896, 7.964, 5.17], [0.142, 5.61, 7.531], [4.504, 1.344, 7.894], [7.972, 0.247, 11.83], [2.788, 5.536, 12.786], [0.369, 1.413, 7.834], [4.37, 0.25, 5.471], [4.118, 5.277, 11.89], [9.456, 5.36, 5.175], [1.096, 7.47, 12.385], [3.315, 7.041, 8.476], [1.82, 8.607, 11.487], [6.373, 0.136, 11.543], [8.207, 6.273, 7.322], [3.06, 4.377, 6.23], [7.349, 2.369, 6.918], [6.444, 7.768, 18.353], [9.917, 5.278, 23.773], [6.42, 8.085, 23.829], [8.195, 10.33, 19.685], [1.171, 9.236, 23.398], [9.919, 0.028, 23.774], [8.168, 3.986, 23.402], [8.208, 8.942, 18.168], [1.169, 7.766, 22.007], [1.167, 5.242, 21.815], [2.918, 5.278, 23.769], [10.225, 0.218, 16.852], [6.838, 1.925, 15.814], [2.919, 1.402, 22.299], [9.862, 9.102, 20.058], [8.171, 9.235, 23.402], [6.416, 2.836, 23.83], [6.418, 1.399, 22.304], [1.168, 3.986, 23.397], [8.166, 2.515, 22.016], [6.44, 3.839, 19.922], [2.92, 6.652, 22.299], [8.117, 5.031, 19.671], [4.677, 10.492, 21.816], [4.674, 1.102, 18.219], [2.92, 8.088, 23.824], [4.674, 5.242, 21.817], [4.669, 3.986, 23.399], [1.149, 6.304, 18.191], [2.901, 3.881, 20.018], [1.176, 10.222, 19.777], [8.169, 7.765, 22.013], [8.138, 1.386, 18.285], [4.595, 6.346, 18.041], [8.168, 5.239, 21.819], [2.908, 7.725, 18.422], [9.821, 7.682, 18.576], [3.009, 2.409, 18.642], [4.671, 7.766, 22.011], [9.917, 1.4, 22.302], [6.456, 9.155, 19.893], [9.733, 3.825, 19.349], [6.479, 8.035, 16.244], [6.353, 6.402, 20.069], [8.168, 10.49, 21.819], [6.298, 2.353, 18.548], [6.418, 5.276, 23.776], [10.042, 1.142, 20.027], [2.945, 6.401, 20.086], [9.898, 6.303, 20.157], [1.167, 10.491, 21.815], [10.222, 2.074, 18.11], [9.922, 8.088, 23.825], [4.677, 10.206, 19.723], [4.672, 9.236, 23.4], [1.167, 2.515, 22.008], [1.099, 4.903, 19.63], [7.447, 3.91, 17.592], [6.39, 1.14, 20.182], [2.444, 8.522, 16.359], [6.42, 6.65, 22.303], [4.669, 2.517, 22.01], [9.918, 6.651, 22.301], [6.419, 0.026, 23.778], [2.92, 0.029, 23.768], [1.517, 1.021, 18.226], [2.917, 2.838, 23.823], [4.623, 3.614, 18.113], [4.641, 5.067, 19.657], [2.986, 1.135, 20.233], [9.919, 2.838, 23.826], [2.916, 9.098, 19.95], [0.958, 5.555, 16.205], [0.69, 9.33, 16.174], [0.784, 9.778, 14.561], [6.883, 10.192, 16.033], [9.5, 4.037, 13.609], [8.165, 6.405, 18.195], [1.337, 3.484, 18.048], [9.592, 2.998, 16.273], [7.856, 3.359, 15.917], [1.061, 8.808, 18.306], [4.642, 8.837, 18.19], [4.455, 8.359, 15.585], [8.303, 6.829, 15.367], [10.035, 7.935, 16.34], [7.233, 4.791, 15.03], [5.429, 5.622, 16.095], [0.438, 5.587, 14.192]]}, "structure_after_r2SCAN": {"cell_angstrom": [10.5, 10.5, 29.0], "elements": "Si Si Si O O O O O Si O O O O O O O O O Si O Si O O O Si O O O O O Si O Si O O Si Si O Si Si Si O O O Si O O O Si O O Si O Si Si O O O O O O O O Si O O O Si Si O Si Si Hf O O Hf Hf O Hf O O O O O O Hf O Hf O Hf Hf O O Hf Hf O O O O Hf O O Hf O O O O Hf Hf Hf O Hf O O O O O Hf O O O O O Hf O Hf Hf O Hf O O O Hf O Hf O O O O O Hf O O O Ag Mo O Ag Ag O O O Mo O O Ag Ag O O Ag O", "tags": "10100011001001011011010010101011010110001111011001101101000110010101100012212221222112122222121212221112112111221111212111212122111122222121112111111111111111111", "positions_angstrom": [[4.949, 7.995, 11.253], [5.356, 6.507, 5.79], [5.504, 1.647, 9.126], [4.18, 5.397, 5.629], [1.628, 4.806, 5.557], [1.114, 8.47, 7.724], [4.64, 2.482, 10.207], [4.731, 3.875, 12.394], [8.049, 5.33, 6.002], [6.78, 2.412, 8.454], [0.132, 1.344, 12.37], [6.089, 2.103, 5.938], [2.906, 4.525, 7.853], [2.868, 1.998, 12.216], [0.042, 10.028, 5.925], [8.402, 2.787, 12.438], [5.128, 6.578, 12.062], [6.75, 5.894, 5.196], [2.869, 5.608, 9.057], [5.804, 9.178, 11.971], [1.043, 8.726, 6.132], [5.493, 7.911, 9.727], [2.514, 9.02, 5.572], [9.442, 9.755, 8.258], [0.394, 1.838, 9.406], [4.476, 9.098, 7.476], [3.343, 8.212, 11.133], [7.927, 3.803, 6.51], [2.027, 10.018, 12.302], [8.487, 1.21, 6.707], [0.333, 4.751, 10.223], [1.546, 1.007, 10.182], [0.017, 8.71, 8.882], [0.385, 4.922, 11.825], [3.513, 2.834, 5.916], [1.629, 1.001, 11.809], [9.089, 1.55, 11.738], [0.571, 7.324, 5.471], [4.574, 1.642, 6.289], [4.758, 7.742, 8.31], [4.414, 2.383, 11.813], [9.445, 1.636, 10.121], [6.072, 0.362, 9.95], [5.465, 1.258, 12.357], [0.358, 5.767, 5.91], [0.861, 3.363, 9.639], [0.842, 8.953, 10.244], [5.62, 6.753, 7.372], [9.351, 6.058, 8.436], [1.42, 5.854, 9.734], [9.325, 4.981, 9.643], [4.083, 9.208, 5.895], [3.823, 5.163, 10.29], [1.22, 5.923, 12.842], [9.804, 0.37, 7.129], [9.569, 7.449, 9.189], [4.896, 7.964, 5.17], [0.142, 5.61, 7.531], [4.504, 1.344, 7.894], [7.975, 0.3, 11.851], [2.797, 5.538, 12.779], [0.369, 1.413, 7.834], [4.37, 0.25, 5.471], [4.124, 5.291, 11.879], [9.456, 5.36, 5.175], [1.12, 7.482, 12.398], [3.315, 7.041, 8.476], [1.816, 8.633, 11.497], [6.383, 0.159, 11.544], [8.207, 6.273, 7.322], [3.06, 4.377, 6.23], [7.349, 2.369, 6.918], [6.38, 8.256, 18.446], [9.871, 5.773, 23.842], [6.374, 8.58, 23.897], [8.136, 10.833, 19.754], [1.125, 9.731, 23.466], [9.873, 0.523, 23.843], [8.122, 4.48, 23.471], [8.146, 9.454, 18.241], [1.123, 8.261, 22.076], [1.121, 5.736, 21.884], [2.872, 5.773, 23.837], [10.284, 0.702, 16.746], [6.771, 2.388, 15.91], [2.873, 1.897, 22.367], [9.802, 9.606, 20.138], [8.125, 9.73, 23.47], [6.37, 3.33, 23.898], [6.372, 1.894, 22.373], [1.122, 4.481, 23.465], [8.12, 3.009, 22.084], [6.4, 4.333, 19.986], [2.874, 7.147, 22.367], [8.072, 5.514, 19.74], [4.631, 10.986, 21.885], [4.634, 1.599, 18.28], [2.874, 8.583, 23.893], [4.628, 5.737, 21.886], [4.623, 4.48, 23.468], [1.127, 6.777, 18.219], [2.854, 4.381, 20.083], [1.116, 10.704, 19.842], [8.124, 8.26, 22.081], [8.102, 1.87, 18.332], [4.544, 6.842, 18.122], [8.122, 5.734, 21.887], [2.842, 8.224, 18.509], [9.765, 8.188, 18.657], [2.957, 2.911, 18.711], [4.625, 8.261, 22.079], [9.871, 1.894, 22.37], [6.393, 9.656, 19.97], [9.684, 4.317, 19.408], [6.428, 8.443, 16.347], [6.297, 6.897, 20.149], [8.122, 10.984, 21.888], [6.253, 2.849, 18.601], [6.372, 5.771, 23.844], [9.977, 1.635, 20.091], [2.882, 6.905, 20.154], [9.874, 6.789, 20.222], [1.121, 10.986, 21.883], [10.185, 2.572, 18.166], [9.876, 8.582, 23.894], [4.62, 10.708, 19.786], [4.626, 9.731, 23.468], [1.121, 3.01, 22.076], [1.053, 5.406, 19.682], [7.404, 4.428, 17.654], [6.348, 1.644, 20.24], [2.375, 9.08, 16.364], [6.374, 7.144, 22.371], [4.623, 3.011, 22.078], [9.872, 7.146, 22.369], [6.373, 0.521, 23.846], [2.874, 0.523, 23.836], [1.448, 1.521, 18.327], [2.871, 3.333, 23.891], [4.584, 4.113, 18.194], [4.599, 5.558, 19.722], [2.951, 1.637, 20.3], [9.873, 3.332, 23.895], [2.862, 9.596, 20.028], [0.878, 6.023, 16.218], [0.598, 9.716, 16.123], [0.445, 9.848, 14.458], [6.881, 10.626, 16.156], [9.466, 4.069, 13.634], [8.108, 6.903, 18.292], [1.283, 3.978, 18.126], [9.549, 3.472, 16.337], [7.806, 3.81, 15.997], [1.007, 9.289, 18.381], [4.577, 9.339, 18.258], [4.42, 8.877, 15.662], [8.29, 7.148, 15.56], [9.954, 8.329, 16.506], [7.245, 5.192, 15.02], [5.368, 6.132, 16.109], [0.484, 5.6, 14.226]]}, "run_times": ["melt and quench of 2 cells with the learned potential PET-MAD, 64 runs (161 atoms): 1,907 to 6,423 s each on 4 vCPUs (AMD EPYC, Intel Xeon).", "r²SCAN relaxation, 124 runs (161 atoms): 119 to 1,151 s each on 16 vCPUs (AMD EPYC, Intel Xeon).", "HSE06 single point, 4 runs (161 atoms): 482 to 932 s each on 16 vCPUs (AMD EPYC, Intel Xeon)."]}